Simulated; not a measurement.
{"formula": "Nb2V3Mo3", "space_group": "Immm", "property": "orbital make-up of the electronic states", "method": {"name": "r²SCAN, with Löwdin's projections of the states", "program": "our DFT code", "known_error": "In our tests on 61 crystals, our DFT code and VASP agreed within 0.05 eV on a centre and 1 point on a share nine times in ten, but another choice of orbitals often changes a share by 10 to 60% of itself, and typically moves a centre by 0.1 eV, or by 0.3 for an early metal's d and 0.7 for a metal's p."}, "notes": ["Our DFT code projects the states on free atoms' orbitals, made orthogonal by Löwdin's method, and our own script averages over energy, so counts and shares are approximate.", "A shell's centre is the mean energy of the middle 80% of its filled states, over all its element's atoms, and its marks are the means around their 10% and 90% points. Its count includes its share of the bonds, so a formally empty shell has one too.", "Energies are from the Fermi level, and states are counted down to −17 eV. A shell may have gaps between its marks, so its centre is a mean and needn't be a level. Weight in a distant band can pull a mark far out, and the centre too.", "Densities of states are of both spins, and are converged to about 5%, except beside narrow peaks and in dips. Those at the Fermi level are averaged over about 0.1 eV, so beside a steep edge they take in its tail.", "The rest of the states lies in shells that aren't named, such as most elements' outer s, or in no orbital, as between the atoms. Most metals' empty p shells aren't projected on, so their neighbours' counts and shares take in part of that weight."], "values": {"filled_shells": {"Nb 4d": {"electrons_per_atom": 4.3, "centre_eV": -1.9, "lower_mark_eV": -3.6, "upper_mark_eV": -0.4}, "V 3d": {"electrons_per_atom": 3.8, "centre_eV": -1.53, "lower_mark_eV": -3.3, "upper_mark_eV": -0.3}, "Mo 4d": {"electrons_per_atom": 5.3, "centre_eV": -2.06, "lower_mark_eV": -3.7, "upper_mark_eV": -0.5}}, "states_at_the_fermi_level_per_eV_per_atom": 0.88, "mean_states_per_eV_per_atom_in_ranges_from_the_fermi_level": {"−1.5 to 0 eV": 1.42, "−0.3 to 0 eV": 1.17, "0 to 0.3 eV": 0.67, "0 to 1.5 eV": 0.61}, "shares_at_the_fermi_level_percent": {"V 3d": 39, "Mo 4d": 27, "Nb 4d": 18, "the rest": 16}, "states_at_the_fermi_level_per_eV_per_atom_of_its_element": {"Nb 4d": 0.64, "V 3d": 0.91, "Mo 4d": 0.63}}, "structure": {"cell": {"a": 3.123, "b": 4.487, "c": 17.385}, "sites": [["Nb", "4i", 0, 0, 0.2487], ["V", "2a", 0, 0, 0], ["V", "4j", 0.5, 0, 0.3821], ["Mo", "2c", 0.5, 0.5, 0], ["Mo", "4j", 0.5, 0, 0.1189]], "relaxed_in": "r²SCAN", "starting_structure": "a calculated one from the Alexandria database"}, "ground_state": {"method": "r²SCAN", "program": "our DFT code", "energy_above_hull_meV_per_atom": 54, "magnetic_order": "none"}, "notes_on_the_results": {"notes": ["Within 1.5 eV of the Fermi level the density of states, per eV and atom and averaged over about 0.1 eV, is highest (1.70) at −0.55 eV. It stays above half of that from −2.33 to +0.03 eV, which reaches beyond those 1.5 eV. Within 1.5 eV of the Fermi level it is lowest (0.46) at +0.65 eV."]}, "run_times": {"this_property": ["Our DFT code, r²SCAN single point with density of states (8 atoms, 12×12×12 k-mesh, 21×21×21 k-mesh for the density of states): 67 s on 16 vCPUs (AMD EPYC)."]}}